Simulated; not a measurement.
{"formula": "Y4W2Al3C3", "space_group": "C2/c", "property": "electric field gradients and quadrupole couplings", "method": {"name": "r²SCAN", "program": "dft", "known_error": "In our tests on 74 crystals, 83 quadrupole couplings of various elements lay typically 10% from the measured ones, and within 25% four times in five, though small ones can be far off."}, "notes": ["The gradients are for atoms at rest. Vzz is the tensor's principal value of largest size. A coupling is the size of eQVzz/h, for the isotope's tabulated quadrupole moment Q (Stone, IAEA, INDC(NDS)-0833, 2021). A site's number counts its element's sites in the structure's order.", "Spin–orbit coupling is left out, which can move the gradients at and beside W. In our tests it moved some heavy elements' by next to nothing, and Bi's in Bi₂Se₃ by over half.", "We haven't compared a gradient at W with measurement, so the known error doesn't cover it."], "caution": "Some of these results are doubtful; see the notes after them.", "structure": {"cell": {"a": 10.202, "b": 5.982, "c": 14.336, "beta": 104.61}, "sites": [["Y", "8f", 0.1183, 0.0705, 0.1016], ["Y", "8f", 0.2078, 0.0915, 0.3982], ["W", "8f", 0.0641, 0.4111, 0.9287], ["Al", "4e", 0, 0.8289, 0.25], ["Al", "8f", 0.1246, 0.4582, 0.2463], ["C", "4c", 0.25, 0.25, 0], ["C", "8f", 0.0737, 0.2787, 0.4999]], "relaxed_in": "r²SCAN", "starting_structure": "a calculated one from the Open Quantum Materials Database"}, "values": {"sites": {"Y1": {"Vzz_1e21_V_per_m2": -2.88, "asymmetry": 0.95}, "Y2": {"Vzz_1e21_V_per_m2": 2.19, "asymmetry": 0.92}, "W": {"Vzz_1e21_V_per_m2": 16.3, "asymmetry": 0.71}, "Al1": {"Vzz_1e21_V_per_m2": 4.08, "asymmetry": 0.75, "Vzz_axis": "along a", "isotope": "27Al", "quadrupole_coupling_size_MHz": 14.5, "highest_NQR_line_MHz": 3.99}, "Al2": {"Vzz_1e21_V_per_m2": 3.75, "asymmetry": 0.78, "Vzz_axis": "at 60° to its shortest bond (to Al)", "isotope": "27Al", "quadrupole_coupling_size_MHz": 13.3, "highest_NQR_line_MHz": 3.64}, "C1": {"Vzz_1e21_V_per_m2": -1.0, "asymmetry": 0.3}, "C2": {"Vzz_1e21_V_per_m2": 0.9, "asymmetry": 0.8}}}, "ground_state": {"method": "r²SCAN", "program": "dft", "energy_above_hull_meV_per_atom": 74, "magnetic_order": "none"}, "notes_on_the_results": {"notes": ["By Löwdin's projections, Al1's p orbital along the axis of Vzz holds 0.62 electrons, and the two across it 0.88 each on average; Al2's p orbital along the axis of Vzz holds 0.63 electrons, and the two across it 0.87 each on average. These counts move charge from anions to cations, so they compare only between sites with like neighbours, and to about 0.03 electron. In our tests such counts followed large changes of a gradient, but not always those of about 10%.", "At Y1, Y2, W, C1 and C2, a coarser mesh of k-points may change the gradient by up to a quarter, or by 0.04 × 10²¹ V/m² where it is small.", "Where the asymmetry is near 1, Vzz's sign and axis say little."]}, "run_times": {"this_property": ["r²SCAN single point with electric field gradients, 2 runs (24 atoms): 23 s (243 k-points) and 30 s (484 k-points) on 16 vCPUs.", "r²SCAN single point (24 atoms, 243 k-points): 28 s on 16 vCPUs (AMD EPYC).", "Together these used 22 vCPU-minutes."]}}